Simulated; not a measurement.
{"formula": "Mg2NbN3", "space_group": "C2/c", "property": "point defect", "of": {"defect": "Mg on Nb's site"}, "method": {"name": "r²SCAN supercell at one k-point, searched from several starting structures in PBEsol, relaxed in VASP, given its energies by single points in our DFT code, corrected for its size, and set against HSE06's band edges", "program": "VASP 6.6.1 for the supercells' structures, with our DFT code for their energies, our DFT code for the band edges and the permittivity, and pydefect 0.10.1 for the correction", "known_error": "This sort of defect wasn't checked systematically, but donors' levels deeper than 0.1 eV were 0.4 eV from measured ones on average, and anion vacancies' 0.6 eV, and localised holes were up to 0.8 eV too deep; formation energies were 0.5 eV off for Schottky and Frenkel pairs, nearly all in halides, and a like calculation of neutral oxygen vacancies was 0.8 eV off. All those tests but the oxygen vacancies' had VASP's energies for the supercells, and not our DFT code's. The cells weren't relaxed again in our DFT code, which would usually change the energies only slightly. A capture's relaxation and emission peak are more sensitive to that."}, "notes": ["Charges from +3 to −3 were calculated, in a supercell of 72 atoms whose images lie 9.5 Å apart. There, at one mean-value k-point, away from Γ, VASP relaxed 23 defect structures with PBEsol, and then, with r²SCAN, the best at each charge that the defect held. A relaxation stops, often at its first step in the second functional, once it is predicted to gain under 4 meV more in the first or 8 meV in the second, and that gain is counted. One that runs out of steps may have up to 50 meV left. The size correction (after Kumagai and Oba) uses a static permittivity of 11 to 76 by axis.", "Only the nearest neighbours are listed, so longer bonds may be left out.", "The remaining notes are on the crystal's structure and ground state.", "The gap in r²SCAN is typically 20 to 30% too narrow, by our tests."], "values": {"host_band_gap_eV": 2.31, "stable_charges": null, "transition_levels": [{"charges": "-1/-2", "above_valence_band_eV": null, "below_conduction_band_eV": null}, {"charges": "-2/-3", "above_valence_band_eV": 1.04, "below_conduction_band_eV": 1.27, "kind": "hole localised at the defect"}], "formation_energy_with_fermi_level_at_valence_band_top_eV": {"-1": null, "-2": 5.5, "-3": 6.54}, "formation_energy_with_fermi_level_in_mid_gap_eV": 3.08, "growth_for_these_energies": {"favours_the_defect": "most", "chemical_potentials_from_elements_at_0_K_eV": {"Mg": -0.85, "Nb": -2.66}, "in_equilibrium_with": ["N₂ gas at 1000 K and 1 bar", "solid Mg₃N₂ from the Materials Project"]}, "opposite_growth": {"chemical_potentials_from_elements_at_0_K_eV": {"Mg": -0.2, "Nb": -1.04}, "in_equilibrium_with": ["solid MgNb₂N₃ from our own calculations"], "adds_to_formation_energy_eV": 0.97}, "unpaired_electrons": {"-2": 1, "-3": 0}, "capture_of_a_carrier": {"charge_before": -2, "captures": "electron", "zero_phonon_line_eV": 1.27, "relaxation_energy_eV": 0.52, "mean_phonon_energy_meV": 63, "huang_rhys_factor": 8.3, "classical_barrier_to_nonradiative_capture_eV": 0.27, "emission_peak_if_radiative_eV": 0.74, "emission_width_at_300_K_eV": 0.47}}, "structure": {"cell": {"a": 9.485, "b": 6.153, "c": 5.7, "beta": 117.83}, "sites": [["Mg", "8f", 0.1649, 0.0806, 0.0772], ["Nb", "4e", 0, 0.4106, 0.25], ["N", "4e", 0, 0.0995, 0.25], ["N", "8f", 0.1563, 0.4303, 0.0736]], "relaxed_in": "r²SCAN", "starting_structure": "a calculated one from the Materials Project"}, "ground_state": {"method": "r²SCAN", "program": "our DFT code", "energy_above_hull_meV_per_atom": 0, "magnetic_order": "none"}, "notes_on_the_results": {"notes": ["Aligned by the mean electrostatic potential, HSE06's valence-band top lies 0.48 eV below r²SCAN's, and its conduction-band bottom 0.25 eV above r²SCAN's, whose gap is 1.58 eV with the supercell's settings. Unless it is said below, a deep level stays put while those edges move, so its depth changes by that edge's shift.", "The formation energies and levels are from single points in our DFT code with r²SCAN, at the same k-point, on the structures that VASP relaxed: the perfect cell's and the defect's at charges of +3, +2, +1, 0, −1, −2 and −3, and also as the trapped hole distorts it. The elements' energies are our DFT code's too, as the chemical potentials are. The structures, the spins, the orbitals that decide which states count and the relaxation that follows a capture are VASP's. So are r²SCAN's own gap and band edges above.", "The level (−1/−2) isn't given: a further hole may well be held like the one before it, but this method can't show how deeply. At the level (−2/−3) the hole is localised on a single N (one with 5 Mg neighbours). Its energy is taken from the orbital that it empties, in the distorted cell with that orbital filled, since r²SCAN would spread it out, and moves with the valence-band top from r²SCAN to HSE06.", "At a charge of −3, it has 5 N at 2.02 to 2.25 Å, where Nb had 5 N at 1.91 to 2.15 Å. At a charge of +2, with one unpaired electron and 78% of the atoms' spin on two N, it has 4 N at 1.96 to 2.05 Å, where Nb had 5 N at 1.91 to 2.15 Å (of which 1 N is now 2.53 Å away), and lies 0.5 Å off the site, and one N atom has moved 1.7 Å off its site, and two N have formed a bond of 1.21 Å. At a charge of −2 the defect has the localised hole. 56% of its orbital is on one N. The N's 5 bonds to Mg, of 2.00 to 2.08 Å, lengthen by between 0.03 and 0.11 Å.", "At a charge of +1 it or the atoms near it can rearrange, but the best such structure that was found misses being stable by 0.25 eV where it comes nearest: it has 5 N at 1.99 to 2.26 Å, where Nb had 5 N at 1.91 to 2.15 Å, and lies 0.5 Å off the site, and one N atom has moved 1.1 Å off its site, and two N have formed a bond of 1.31 Å.", "At a charge of −2 the defect can capture an electron from the conduction-band bottom, which frees 1.27 eV. The atoms then move, by 1.1 amu^½ Å in mass-weighted distance, and give 0.52 eV to phonons, so the emission peaks at 0.74 eV. Of that relaxation, 0.22 eV is the correction for the cell's size, mostly for the ions' polarisation beyond it. The motion and its forces are only those within the cell. By the forces that set off that motion, the phonons' mean energy is 63 meV, and so the Huang–Rhys factor is 8.3. That makes the band 0.43 eV wide at half its height in the cold, and 0.47 eV at 300 K. The two states' parabolas cross 0.27 eV up, which is the classical barrier to capture without light. Any error in HSE06's gap passes into these energies. Stiff modes rule the phonons' mean energy, so the Huang–Rhys factor is a lower bound. In our tests in GaN, this method's emission peaks were 0.15 to 0.9 eV too low.", "These further numbers aren't settled. By r²SCAN's own states, at +3, +2, +1, 0, −1, −2 and −3, without the trapped one, (−1/−2) lies 0.01 eV inside the valence band, and (+2/−2) lies 0.50 eV above the valence-band top. A carrier in a wide orbital is counted from its band edge there, and moves with it from r²SCAN to HSE06. The energy of so spread a hole depends on the cell. At its one k-point, the perfect crystal's highest filled level lies 0.40 eV below the valence-band top.", "The closed shell at a charge of +1 came out unstable beside a stable open one, from whose structure it wasn't started. So a lower form or spin of it may have been missed, and its energy and levels aren't settled. Whether a charge more positive than −1 is stable isn't known, since that turns on an energy that this method can't give.", "These numbers aren't settled, and are only for information. The charges that came out stable are +2, −2 and −3. With the Fermi level at the valence-band top, the formation energy came out at 3.99 eV at a charge of +3, 3.56 eV at +2, 4.30 eV at +1, 4.90 eV at 0 and 5.42 eV or less at −1. A bound isn't a run's energy, but that of the next charge with a weakly bound carrier added. Counted from the valence-band top, the runs put the level (+2/−2) at 0.49 eV.", "N₂ is taken as no richer than at 1000 K and 1 bar, and all else is at 0 K. With the Fermi level less than 0.13 eV below the conduction-band bottom its energy is below zero, so it would form until it had pushed the Fermi level back."]}, "run_times": {"this_property": ["Our DFT code, r²SCAN single point (12 atoms, 60 k-points): 6 s on 4 vCPUs (Intel Xeon 6975P-C).", "Our DFT code, HSE06 single point with band energies (12 atoms, 60 k-points, bands at 5 k-points): 46 s on 16 vCPUs (AMD EPYC).", "Our DFT code, r²SCAN single point with band energies (12 atoms, 5×5×5 k-mesh, bands at 4 k-points): 9 s on 4 vCPUs (AMD EPYC).", "Our DFT code, r²SCAN DFPT Γ-point phonons, permittivity and Born charges with their ground state (12 atoms, 105 k-points, further k-points of its own for the field's response): 44 s on 16 vCPUs (Intel Xeon).", "pydefect, finite-size charge corrections, 33 runs: 2 to 13 s each on 4 vCPUs, summing to 2.4 min.", "Our DFT code, r²SCAN single point, 9 runs (72 atoms, 1 k-point): from 14 s (charged cell) to 40 s (spin-polarised, charged cell) on 4 vCPUs (Intel Xeon), summing to 3.5 min.", "Our DFT code, r²SCAN single point with band energies (12 atoms, 5×5×5 k-mesh, bands at 16 k-points): 8 s on 4 vCPUs (Intel Xeon).", "Its runs, timed or not, include those on the perfect crystal, and any on an element, but not those behind its hull of competing phases."]}}